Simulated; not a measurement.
{"material": "Ru(0001) on CaMoO₄(001) (scheelite structure)", "family": "metal films on oxides and halides", "design": {"metal": "Ru(0001)", "substrate": "CaMoO4(001)"}, "interface": "Ru(0001) on CaMoO₄(001) (scheelite structure)", "metal_structure": "hcp", "model": "A clean film on a clean face, at 0 K. It is strained to a common cell with at least six of its atoms to a layer, and never to a smaller one or a multiple of that, even where the two lattices match, so it usually meets the face at many different sites. The work of adhesion is the work to part them, or twice the metal's surface energy if that is less. The contact angle follows from it by the Young–Dupré equation.", "method": "r²SCAN+rVV10 with PAW at 450 eV, in the DFT code. The learned potential PET-MAD searched for the face's reconstruction and the film's placing, and DFT relaxed the lowest that it found, with the ceramic's lower half held and the film's outer layers rigid. There is no dipole correction. Each material's crystal and surface energy, and an insulator's band edges, were calculated once beforehand, and aren't among this design's timed runs.", "check_against_measurements": {"summary": "The work of adhesion was compared with published wetting, mostly read at second hand (Harding 1970, Ogino 1973, Li 1992, Gladkikh 2015, and others). Nearly all is of liquid drops, whose works were divided by 0.78, the median ratio of the liquids' measured tensions to the calculated surface energies. On 46 pairs, changes were 0.73 J/m² off, against 0.84 for predicting none, but changes of substrate alone were no better than predicting none, and Fe, Co and Ni on silica came out about 1 J/m² too low. So the least change is supported only for a change of metal. A single contact angle, fitted to all pairs, does better, at 0.60. Pairs that reacted in the laboratory were left out, though some are allowed here, such as Ti on MgO. The angle was not scored, and the height and the barrier are unchecked. Three pairs that were found later, on Y₂O₃ and BaTiO₃, were missed by 0.4 to 0.6 J/m², and leave those figures nearly as they are. Only 16 of the listed crystals were compared, so the rest are unchecked, as are films of Sb, Bi and compounds.", "properties": {"work of adhesion": {"bar": "missed, with an error in a change of 0.73 J/m² where at most 0.45 was allowed, and 73% of signs right where 80% were needed", "least_change_taken_as_resolved": "0.8 J/m²"}}, "failed": {"a work of adhesion's change between two substrates": "an error in a change of 0.68 J/m², against a bar of 0.45 and 0.60 for predicting no change"}}, "warnings": ["A barrier below about 1 eV may be no barrier at all, since r²SCAN's Fermi level stops near its own conduction edge, which lies up to 0.8 eV below HSE06's.", "There is no Hubbard U, and no spin unless the metal is a magnet, so electrons that pass to the oxide's cations are poorly described."], "work_of_adhesion_J_per_m2": 1.13, "work_to_part_J_per_m2": 1.13, "work_to_part_before_sides_relax_J_per_m2": 1.72, "work_to_part_by_PET_MAD_J_per_m2": 0.69, "given_back_as_sides_relax_J_per_m2": {"film": 0.1, "ceramic": 0.49}, "contact_angle_degrees": 131, "metal_surface_energy_J_per_m2": 3.24, "ceramic_surface_energy_mean_of_both_faces_J_per_m2": 0.72, "first_layer_above_highest_ceramic_atom_angstrom": 1.89, "first_layer_to_nearest_ceramic_atom": {"Ru–O": {"least_angstrom": 2.04, "mean_angstrom": 2.52, "film_atoms": 13, "film_atoms_near_the_least": 6, "near_means_within_angstrom": 0.35}, "Ru–Ca": {"least_angstrom": 3.29, "mean_angstrom": 3.66, "film_atoms": 13, "film_atoms_near_the_least": 8, "near_means_within_angstrom": 0.35}, "Ru–Mo": {"least_angstrom": 2.67, "mean_angstrom": 3.46, "film_atoms": 13, "film_atoms_near_the_least": 2, "near_means_within_angstrom": 0.35}}, "in_the_top_angstrom_of_a_cell_of_the_bare_face": "2 O and 1 Mo", "area_angstrom2": 81.2, "film_principal_strains": [0.0553, -0.0597], "angle_as_laid_between_film_shortest_in_plane_bond_and_face_shortest_repeat_degrees": 8.1, "k_mesh": [4, 3, 1], "electron_barrier_with_HSE06_edges_eV": 0.9, "ceramic_HSE06_gap_on_its_mesh_eV": 4.86, "barrier_range_over_the_middle_atoms_eV": 0.3, "barrier_definition": "The bulk's HSE06 conduction edge, lined up on the electrostatic potential at the slab's middle atoms, less the slab's r²SCAN+rVV10 Fermi level. The range is the span of those atoms' line-ups. That span is between single sites of a thin, relaxed slab, and isn't the mean's error. In 173 test designs the innermost atoms alone moved the mean by at most about 0.25 eV.", "bulk_HSE06_and_r2SCAN_edges_seconds_on_16_CPUs": 61, "crystals": ["CaMoO₄ is indexed in I41/a, with a = 5.202 Å, c = 11.306 Å, as DFT relaxed it. It started from the Crystallography Open Database's entry 1570754, which PET-MAD relaxed first."], "structure_relaxed_by_PET_MAD": {"cell_angstrom": [[5.202, 5.202, 0.0], [-10.404, 5.202, 0.0], [0.0, 0.0, 29.883]], "elements": ["O", "O", "O", "O", "O", "O", "Ca", "Ca", "Ca", "Mo", "Mo", "Mo", "O", "O", "O", "O", "O", "O", "O", "O", "O", "O", "O", "O", "Ca", "Ca", "Ca", "Mo", "Mo", "Mo", "O", "O", "O", "O", "O", "O", "O", "O", "O", "O", "O", "O", "Ca", "Ca", "Ca", "Mo", "Mo", "Mo", "O", "O", "O", "O", "O", "O", "O", "O", "O", "O", "O", "O", "Ca", "Ca", "Ca", "Mo", "Mo", "Mo", "O", "O", "O", "O", "O", "O", "Ru", "Ru", "Ru", "Ru", "Ru", "Ru", "Ru", "Ru", "Ru", "Ru", "Ru", "Ru", "Ru", "Ru", "Ru", "Ru", "Ru", "Ru", "Ru", "Ru", "Ru", "Ru", "Ru", "Ru", "Ru", "Ru", "Ru", "Ru", "Ru", "Ru", "Ru", "Ru", "Ru", "Ru", "Ru", "Ru", "Ru", "Ru", "Ru", "Ru", "Ru", "Ru", "Ru", "Ru", "Ru", "Ru", "Ru", "Ru", "Ru", "Ru", "Ru", "Ru"], "positions_angstrom": [[-4.335, 8.962, 5.501], [0.867, 3.76, 5.501], [-4.335, 3.76, 5.501], [-0.864, 6.645, 5.5], [-6.066, 6.645, 5.5], [-0.864, 1.443, 5.5], [-2.6, 5.202, 6.517], [-7.802, 5.202, 6.517], [2.602, 5.202, 6.517], [-5.2, 7.803, 6.484], [0.002, 2.601, 6.484], [-5.2, 2.601, 6.484], [-6.492, 3.489, 7.385], [-6.492, 8.691, 7.385], [-1.29, 3.489, 7.385], [-3.909, 6.914, 7.385], [1.293, 1.712, 7.385], [1.293, 6.914, 7.385], [-3.95, 9.563, 8.304], [1.252, 4.361, 8.304], [-3.95, 4.361, 8.304], [-1.25, 6.042, 8.304], [-6.452, 6.042, 8.304], [-1.25, 0.84, 8.304], [-2.6, 7.803, 9.239], [-7.802, 7.803, 9.239], [-2.6, 2.601, 9.239], [-5.201, 5.202, 9.254], [-5.201, 10.404, 9.254], [0.001, 5.202, 9.254], [-5.996, 3.94, 10.218], [-5.996, 9.142, 10.218], [-0.794, 3.94, 10.218], [-4.408, 6.464, 10.218], [0.794, 1.262, 10.218], [0.794, 6.464, 10.218], [-1.809, 6.471, 11.218], [-6.991, 6.505, 11.179], [-1.796, 1.279, 11.172], [-3.411, 9.102, 11.176], [1.812, 3.93, 11.221], [-3.407, 3.924, 11.165], [-5.201, 7.802, 12.105], [0.018, 2.606, 12.074], [-0.019, 7.789, 12.071], [-2.634, 5.192, 12.124], [-7.801, 5.201, 12.066], [2.637, 5.207, 12.128], [-6.566, 4.411, 13.063], [3.901, 4.39, 13.072], [-1.377, 4.387, 13.121], [-3.895, 6.015, 13.071], [-9.036, 5.991, 13.067], [1.381, 6.008, 13.13], [-3.923, 8.524, 14.323], [1.322, 3.382, 14.289], [-3.928, 3.421, 13.968], [-1.322, 7.003, 14.284], [-6.459, 7.097, 14.329], [-1.275, 1.773, 13.99], [-5.301, 5.13, 14.868], [-5.087, 10.478, 14.885], [-0.007, 5.19, 14.917], [-2.681, 7.649, 15.242], [-7.713, 7.959, 15.245], [-2.612, 2.591, 14.841], [-3.51, 6.138, 15.891], [-8.574, 6.507, 16.067], [1.768, 6.578, 15.868], [-6.974, 3.89, 16.05], [3.5, 4.282, 15.888], [-1.807, 3.817, 15.865], [0.391, 8.611, 18.076], [-0.786, 6.212, 18.068], [3.24, 9.031, 17.964], [-1.169, 10.615, 18.057], [-2.31, 8.275, 17.842], [1.588, 11.05, 17.945], [-4.093, 10.189, 18.076], [-5.208, 7.814, 18.029], [-5.6, 12.199, 18.078], [-6.816, 9.787, 17.949], [-2.829, 12.581, 17.858], [-8.471, 11.792, 17.963], [-9.671, 9.378, 18.071], [0.309, 10.168, 20.095], [-0.978, 7.741, 20.111], [3.029, 10.535, 20.066], [-1.37, 12.135, 20.071], [-2.544, 9.735, 20.118], [-3.689, 7.359, 20.064], [-4.116, 11.76, 20.138], [-5.361, 9.334, 20.085], [-5.772, 13.748, 20.118], [-6.974, 11.319, 20.058], [-8.1, 8.932, 20.066], [1.918, 8.143, 20.061], [-9.691, 10.96, 20.11], [0.393, 8.63, 22.255], [-0.807, 6.229, 22.255], [3.194, 9.03, 22.255], [-1.207, 10.631, 22.255], [-2.408, 8.23, 22.255], [1.594, 11.031, 22.255], [-4.008, 10.23, 22.255], [-5.209, 7.83, 22.255], [-5.609, 12.231, 22.255], [-6.809, 9.83, 22.255], [-2.808, 12.631, 22.255], [-8.41, 11.831, 22.255], [-9.61, 9.43, 22.255], [0.26, 10.097, 24.383], [-0.94, 7.696, 24.383], [3.061, 10.497, 24.383], [-1.341, 12.098, 24.383], [-2.541, 9.697, 24.383], [-3.742, 7.296, 24.383], [-4.142, 11.698, 24.383], [-5.342, 9.297, 24.383], [-5.742, 13.698, 24.383], [-6.943, 11.298, 24.383], [-8.143, 8.897, 24.383], [1.861, 8.096, 24.383], [-9.744, 10.897, 24.383]]}, "structure_relaxed_by_DFT": {"cell_angstrom": [[5.202, 5.202, 0.0], [-10.404, 5.202, 0.0], [0.0, 0.0, 29.883]], "elements": ["O", "O", "O", "O", "O", "O", "Ca", "Ca", "Ca", "Mo", "Mo", "Mo", "O", "O", "O", "O", "O", "O", "O", "O", "O", "O", "O", "O", "Ca", "Ca", "Ca", "Mo", "Mo", "Mo", "O", "O", "O", "O", "O", "O", "O", "O", "O", "O", "O", "O", "Ca", "Ca", "Ca", "Mo", "Mo", "Mo", "O", "O", "O", "O", "O", "O", "O", "O", "O", "O", "O", "O", "Ca", "Ca", "Ca", "Mo", "Mo", "Mo", "O", "O", "O", "O", "O", "O", "Ru", "Ru", "Ru", "Ru", "Ru", "Ru", "Ru", "Ru", "Ru", "Ru", "Ru", "Ru", "Ru", "Ru", "Ru", "Ru", "Ru", "Ru", "Ru", "Ru", "Ru", "Ru", "Ru", "Ru", "Ru", "Ru", "Ru", "Ru", "Ru", "Ru", "Ru", "Ru", "Ru", "Ru", "Ru", "Ru", "Ru", "Ru", "Ru", "Ru", "Ru", "Ru", "Ru", "Ru", "Ru", "Ru", "Ru", "Ru", "Ru", "Ru", "Ru", "Ru"], "positions_angstrom": [[-4.335, 8.962, 5.501], [0.867, 3.76, 5.501], [-4.335, 3.76, 5.501], [-0.864, 6.645, 5.5], [-6.066, 6.645, 5.5], [-0.864, 1.443, 5.5], [-2.6, 5.202, 6.517], [-7.802, 5.202, 6.517], [2.602, 5.202, 6.517], [-5.2, 7.803, 6.484], [0.002, 2.601, 6.484], [-5.2, 2.601, 6.484], [-6.492, 3.489, 7.385], [-6.492, 8.691, 7.385], [-1.29, 3.489, 7.385], [-3.909, 6.914, 7.385], [1.293, 1.712, 7.385], [1.293, 6.914, 7.385], [-3.95, 9.563, 8.304], [1.252, 4.361, 8.304], [-3.95, 4.361, 8.304], [-1.25, 6.042, 8.304], [-6.452, 6.042, 8.304], [-1.25, 0.84, 8.304], [-2.6, 7.803, 9.239], [-7.802, 7.803, 9.239], [-2.6, 2.601, 9.239], [-5.201, 5.202, 9.254], [-5.201, 10.404, 9.254], [0.001, 5.202, 9.254], [-5.996, 3.94, 10.218], [-5.996, 9.142, 10.218], [-0.794, 3.94, 10.218], [-4.408, 6.464, 10.218], [0.794, 1.262, 10.218], [0.794, 6.464, 10.218], [-1.799, 6.49, 11.118], [-6.986, 6.491, 11.12], [-1.785, 1.291, 11.11], [-3.416, 9.12, 11.122], [1.802, 3.92, 11.118], [-3.417, 3.917, 11.114], [-5.199, 7.81, 12.151], [0.014, 2.619, 12.12], [-0.015, 7.792, 12.124], [-2.614, 5.205, 12.037], [-7.803, 5.206, 12.035], [2.614, 5.208, 12.037], [-6.562, 4.41, 13.013], [3.874, 4.427, 13.006], [-1.352, 4.421, 13.003], [-3.869, 5.998, 13.004], [-9.044, 6.005, 13.01], [1.354, 5.996, 13.001], [-3.918, 8.587, 14.192], [1.305, 3.396, 14.132], [-3.918, 3.376, 14.061], [-1.298, 7.016, 14.162], [-6.456, 7.06, 14.162], [-1.289, 1.846, 14.064], [-5.253, 5.167, 14.794], [-5.151, 10.465, 14.807], [0.012, 5.208, 14.803], [-2.643, 7.728, 15.107], [-7.746, 7.9, 15.077], [-2.6, 2.618, 14.993], [-3.535, 6.257, 15.779], [-8.608, 6.451, 15.89], [1.758, 6.402, 15.765], [-6.924, 3.959, 15.934], [3.507, 4.178, 15.774], [-1.768, 4.048, 15.748], [0.377, 8.602, 17.866], [-0.794, 6.197, 17.893], [3.25, 9.015, 17.768], [-1.228, 10.598, 17.879], [-2.324, 8.243, 17.704], [1.613, 11.035, 17.792], [-4.031, 10.201, 17.888], [-5.186, 7.808, 17.845], [-5.6, 12.189, 17.879], [-6.816, 9.763, 17.803], [-2.873, 12.572, 17.68], [-8.456, 11.776, 17.79], [-9.655, 9.385, 17.887], [0.284, 10.127, 19.893], [-0.927, 7.724, 19.923], [3.076, 10.514, 19.89], [-1.328, 12.142, 19.87], [-2.519, 9.727, 19.953], [-3.695, 7.326, 19.878], [-4.133, 11.718, 19.943], [-5.318, 9.312, 19.879], [-5.71, 13.724, 19.909], [-6.93, 11.32, 19.883], [-8.132, 8.912, 19.907], [1.874, 8.12, 19.88], [-9.72, 10.922, 19.915], [0.392, 8.605, 22.032], [-0.809, 6.204, 22.032], [3.193, 9.005, 22.032], [-1.209, 10.606, 22.032], [-2.41, 8.205, 22.032], [1.592, 11.006, 22.032], [-4.01, 10.206, 22.032], [-5.211, 7.805, 22.032], [-5.611, 12.207, 22.032], [-6.811, 9.806, 22.032], [-2.81, 12.607, 22.032], [-8.412, 11.806, 22.032], [-9.612, 9.406, 22.032], [0.258, 10.072, 24.16], [-0.942, 7.671, 24.16], [3.059, 10.472, 24.16], [-1.342, 12.073, 24.16], [-2.543, 9.672, 24.16], [-3.744, 7.271, 24.16], [-4.144, 11.673, 24.16], [-5.344, 9.272, 24.16], [-5.744, 13.674, 24.16], [-6.945, 11.273, 24.16], [-8.145, 8.872, 24.16], [1.859, 8.072, 24.16], [-9.746, 10.873, 24.16]]}, "run_times": ["search of a film's placings with PET-MAD (124 atoms): 177 s on 16 vCPUs (AMD EPYC).", "r²SCAN+rVV10 relaxation of a slab, 5 runs (52 to 124 atoms): 59 to 904 s each on 16 vCPUs (AMD EPYC, Intel Xeon).", "r²SCAN+rVV10 levels of a slab (124 atoms): 114 s on 16 vCPUs (AMD EPYC)."]}